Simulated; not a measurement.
{"formula": "Au2HfAl", "space_group": "Fm-3m", "property": "Bader charges", "method": {"name": "r²SCAN, with Bader's analysis of the density", "program": "our DFT code", "known_error": "In our tests on over 100 crystals, our DFT code's and VASP's mean charges of an element differed by 0.01 e in the median, and by about 0.3 e at most, in perchlorates, where our DFT code's match a calculation with all the electrons."}, "notes": ["A Bader charge is not an oxidation state: in a salt it's usually smaller, and in an alloy it also counts how the atoms share the space.", "Our own script averages the atoms' charges, and gives any maximum of the density on a bond between two like atoms of a non-metal or metalloid to those atoms.", "Electrons between the atoms, as in an electride, count as an atom's unless the density has a maximum there.", "The values leave out spin–orbit coupling."], "values": {"mean_charges_e": {"Au": -1.61, "Hf": 1.83, "Al": 1.38}, "mean_basin_volumes_Å3": {"Au": 24.1, "Hf": 13.0, "Al": 9.7}}, "structure": {"cell": {"a": 6.573}, "sites": [["Au", "8c", 0.25, 0.25, 0.25], ["Hf", "4a", 0, 0, 0], ["Al", "4b", 0.5, 0.5, 0.5]], "relaxed_in": "r²SCAN", "starting_structure": "a calculated one from the Materials Project"}, "ground_state": {"method": "r²SCAN", "program": "our DFT code", "energy_above_hull_meV_per_atom": 49, "magnetic_order": "none"}, "run_times": {"this_property": ["Our DFT code, r²SCAN single point with Bader charges (4 atoms, 14×14×14 k-mesh): 6 s on 4 vCPUs (AMD EPYC)."]}}